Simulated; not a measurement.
{"formula": "CoPd2", "space_group": "I4/mmm", "property": "relaxed structure and formation energy", "method": {"name": "r²SCAN", "program": "dft", "known_error": "On magnetic metals in our tests, it missed measured formation enthalpies by 0.08 eV per atom and volumes by 2% on average. Its competing phases and elements may have used one too. Put on one zero, their energies agreed within 0.13 meV per atom in nine of ten, but about one magnetic run in fifty ended in another state."}, "notes": ["A learned potential took the relaxation's first steps, and DFT finished it. No distortion of lower symmetry was looked for, except any that an order of spins or orbitals brings, so the crystal may be unstable against one.", "The hull is built from a list of measured and predicted phases of these elements, in the same method. Most of those were relaxed by a learned potential and then loosely by DFT, which in a few left the potential's cell as it was.", "In our tests the cohesive energies of 22 transition metals missed by 0.4 eV per atom on average, and a compound carries its elements' errors in proportion.", "The states at the Fermi level are averaged over about 0.1 eV.", "The formation energy is relative to ferromagnetic fcc Co (lower in r²SCAN than its usual form) and fcc Pd (ferromagnetic in r²SCAN, unlike the real metal; the moments lower it by about 10 meV per atom).", "r²SCAN puts the magnetic metals Cr, Fe and Co too low in energy beside many of their compounds, so one that has been made can seem unstable, most of all where that element is among its competing phases. In our tests, the formation energies of CoSb, Co₂P, Zr₂Co, HfCo₂, FeGe, FeSi and Cr₃Si lay about 0.1 to 0.2 eV per atom above measured ones, but those of Pt's alloys with Cr or Fe (CrPt₃, FePt, FePt₃ and Fe₃Pt) lay about as far below.", "r²SCAN can give a metal moments that are too large, or that the real one lacks, and can choose the wrong order."], "structure": {"cell": {"a": 2.705, "c": 11.303}, "sites": [["Co", "2a", 0, 0, 0], ["Pd", "4e", 0, 0, 0.3421]], "relaxed_in": "r²SCAN", "before_relaxation": {"source": "a calculated one from the Alexandria database", "space_group": "I4/mmm", "cell": {"a": 2.728, "c": 11.324}, "sites": [["Co", "2a", 0, 0, 0], ["Pd", "4e", 0, 0, 0.3428]]}}, "values": {"formation_energy_eV_per_atom": -0.025, "energy_above_hull_meV_per_atom": 0, "cohesive_energy_eV_per_atom": 4.33, "band_gap_eV": 0.0, "states_at_fermi_level_per_eV_per_atom": 0.68, "unenhanced_sommerfeld_coefficient_mJ_per_K2_per_mol_of_atoms": 1.59, "density_g_per_cm3": 10.92, "volume_Å3_per_atom": 13.78, "magnetic_order": "ferromagnetic", "kind_of_order_is_decided_in_this_method": true, "net_moment_μB_per_formula_unit": 2.72, "dimensions_of_bonding": 3, "is_polar": false, "nearest_neighbours_Å": {"Co–Pd": 2.62}, "neighbours": {"Co": "8 Pd at 2.62 Å and 4 Co at 2.70 Å [cuboctahedron]", "Pd": "4 Co at 2.62 Å and 8 Pd (4 at 2.70 and 4 at 2.83 Å) [cuboctahedron]"}, "lowest_mixture_of_other_formulas": [{"formula": "CoPd3", "space_group": "P4/mmm", "share_of_atoms": 0.889, "formation_energy_eV_per_atom": -0.019, "structure_is_from": "Alexandria"}, {"formula": "Co", "share_of_atoms": 0.111}], "energy_above_that_mixture_meV_per_atom": -8}, "notes_on_the_results": {"notes": ["Another structure of this formula, one built by analogy with a form of MnPd₂, in space group Pnma, lies 34 meV per atom above the crystal.", "The relaxed crystal is itself among the listed phases, one from Alexandria."]}, "run_times": {"relaxation_and_ground_state": ["The learned potential PET-OMat, first guess at the structure, which DFT may not use (3 atoms): 8 s on 4 vCPUs (Intel Xeon).", "r²SCAN single point, 10 runs: from 5 s (3 atoms, 1,152 k-points, spin-polarised, light settings) to 18 s (6 atoms, 972 k-points, spin-polarised) on 4 vCPUs (AMD EPYC), summing to 1.8 min.", "r²SCAN single point, 2 runs (12 atoms, 288 k-points, spin-polarised, light settings): 8 s each on 16 vCPUs (AMD EPYC).", "r²SCAN relaxation (3 atoms, 1,125 k-points, spin-polarised, 7 steps): 10 s on 4 vCPUs (AMD EPYC).", "r²SCAN relaxation, 3 runs (spin-polarised): from 8 s (6 atoms, 484 k-points, 6 steps) to 16 s (3 atoms, 5,400 k-points, 6 steps) on 16 vCPUs, summing to 38 s.", "r²SCAN single point (3 atoms, 1,125 k-points, spin-polarised, light settings): 13 s on 4 vCPUs (AMD EPYC).", "r²SCAN single point with band energies (3 atoms, 5,400 k-points, bands at 387 k-points, spin-polarised): 42 s on 4 vCPUs (AMD EPYC).", "Together these used 27 vCPU-minutes."]}}